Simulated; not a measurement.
{"formula": "TaNb2Se4S2", "space_group": "Cm", "property": "band gap", "method": {"name": "HSE06, without phonons or spin–orbit coupling", "program": "dft", "known_error": "In our one test on a magnet of a 4d or 5d metal HSE06's gap was about 2 eV wider than the measured one, and in 44 magnetic insulators of 3d metals it missed by 0.7 eV on average."}, "notes": ["Whether the gap is direct is judged in the zone of the magnetic cell, which is 4 times as large as the crystal's primitive cell and folds its bands.", "HSE06 with spin–orbit coupling isn't set up here for magnets.", "Spin–orbit coupling, which is left out, may change this gap.", "An atomic sphere holds only a third to three quarters of a 4d or 5d ion's spin.", "The remaining notes are on the crystal's structure and ground state.", "r²SCAN+rVV10 can give a metal moments that are too large, or that the real one lacks, and can choose the wrong order."], "caution": "Some of these results are doubtful; see the notes after them.", "structure": {"cell": {"a": 5.909, "b": 3.415, "c": 19.308, "beta": 95.94}, "sites": [["Ta", "2a", 0, 0, 0], ["Nb", "2a", 0.2206, 0, 0.6721], ["Nb", "2a", 0.437, 0, 0.331], ["Se", "2a", 0.0745, 0, 0.2431], ["Se", "2a", 0.1338, 0, 0.4189], ["Se", "2a", 0.5238, 0, 0.5843], ["Se", "2a", 0.5832, 0, 0.76], ["S", "2a", 0.3044, 0, 0.9203], ["S", "2a", 0.3583, 0, 0.0799]], "relaxed_in": "r²SCAN+rVV10", "starting_structure": "a calculated one from the Alexandria database"}, "values": {"band_gap_eV": 0.29, "gap_type": "indirect", "least_direct_gap_eV": 0.39, "band_gap_with_spin_orbit_eV": null, "sizes_of_the_largest_moments_within_atomic_spheres_μB": {"Nb": 0.57, "Ta": 0.41}}, "ground_state": {"method": "r²SCAN+rVV10", "program": "dft", "energy_above_hull_meV_per_atom": 13, "band_gap_eV": 0.0, "band_gap_with_spin_orbit_eV": 0.0, "magnetic_order": "antiferromagnetic", "kind_of_order_is_decided_in_this_method": false}, "notes_on_the_results": {"notes": ["HSE06 can hold up moments and open a false gap in a compound of a 4d or 5d metal that is really a metal, as many ruthenates and molybdates are.", "The remaining notes are on the crystal's structure and ground state.", "The crystal's structure is within 0.1 Å of space group R3m.", "The crystal's relaxation began in space group P3m1 with 9 atoms in the primitive cell, and didn't keep that symmetry.", "The magnetic order is undecided, since the lowest states are too close to rank with confidence.", "The ground state's bands, in r²SCAN+rVV10, touch or overlap only slightly, and that functional can close a real gap.", "Spin–orbit coupling takes the ground state's density of states at the Fermi level from 0.19 to 0.44 per eV per atom."]}, "run_times": {"this_property": ["HSE06 single point with band energies, 3 runs (36 atoms, 10 k-points, spin-polarised): from 4.4 min (bands at 8 k-points) to 8.3 min (bands at 14 k-points) on 32 vCPUs (AMD EPYC), summing to 21 min.", "PBEsol+U single point (36 atoms, 10 k-points, spin-polarised): 40 s on 4 vCPUs (AMD EPYC).", "HSE06 single point (36 atoms, 10 k-points, spin-polarised): 64 s on 32 vCPUs (AMD EPYC).", "Together these used 12 vCPU-hours."]}}